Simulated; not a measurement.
{"formula": "GaPO4", "space_group": "P3_121", "property": "point defect", "of": {"defect": "S on O's site", "site": ["O", "6c", 0.1343, 0.7259, 0.7951]}, "method": {"name": "DD-RSH-CAM supercell at one k-point, with the atoms held where r²SCAN left them after a search in PBEsol, and corrected for its size", "program": "VASP 6.6.1, with our DFT code for the band gap and the permittivities, and pydefect 0.10.1 for the correction", "known_error": "This sort of defect wasn't checked systematically, but donors' levels deeper than 0.1 eV were 0.4 eV from measured ones on average, and anion vacancies' 0.2 eV."}, "notes": ["An electron that might trap itself beside it wasn't sought. Only the nearest neighbours are listed, so longer bonds may be left out.", "The remaining notes are on the crystal's structure and ground state.", "The gap in r²SCAN is typically 20 to 30% too narrow, by our tests."], "caution": "Some of these results are doubtful; see the notes after them.", "values": {"host_band_gap_eV": 9.53, "stable_charges": [2, 1, 0], "transition_levels": [{"charges": "+2/+1", "above_valence_band_eV": 2.42, "below_conduction_band_eV": 7.11}, {"charges": "+1/0", "above_valence_band_eV": 3.3, "below_conduction_band_eV": 6.23}]}, "structure": {"cell": {"a": 4.904, "c": 11.082}, "sites": [["Ga", "3a", 0.4561, 0, "1/3"], ["P", "3b", 0.4559, 0, "5/6"], ["O", "6c", 0.0886, 0.6808, 0.2746], ["O", "6c", 0.1343, 0.7259, 0.7951]], "relaxed_in": "r²SCAN", "starting_structure": "a measured one from the Crystallography Open Database"}, "ground_state": {"method": "r²SCAN", "program": "our DFT code", "energy_above_hull_meV_per_atom": 0, "magnetic_order": "none"}, "notes_on_the_results": {"notes": ["Charges from +2 to −2 were calculated, in a supercell of 72 atoms whose images lie 9.8 Å apart. There, at one mean-value k-point, away from Γ, VASP relaxed 17 defect structures with PBEsol, and then, with r²SCAN, the best at each charge that the defect held. A relaxation stops, often at its first step in the second functional, once it is predicted to gain under 4 meV more in the first or 8 meV in the second, and that gain is counted. One that runs out of steps may have up to 50 meV left. The size correction (after Kumagai and Oba) uses a static permittivity of 5.5 to 5.6 by axis. Of two sites it is on the one that is lowest at a charge of 0, by 0.09 eV in PBEsol. Its other charges were started only there, and on another site its levels may differ.", "VASP then ran DD-RSH-CAM on three of the defect's structures and on the perfect cell, with the atoms held. Those are the states that were stable in r²SCAN or might become so, and the hybrid hasn't tested any other charge. The valence-band top is the perfect cell's highest level, moved by r²SCAN's step from its k-point to the true top, and the gap of 9.5 eV is DD-RSH-CAM's by our DFT code. DD-RSH-CAM's share of exact exchange falls from 100% at short range to 38% at long range, which is the inverse of the crystal's electronic permittivity, and is half way between at 0.3 Å.", "As the Fermi level rises through the gap, the defect's charge goes from +2 to +1, then 0. (+2/+1) lies 2.42 eV above the valence-band top and 7.11 eV below the conduction-band bottom. (+1/0) lies 3.30 eV above the valence-band top and 6.23 eV below the conduction-band bottom. No negative state was found to be stable in the gap.", "Counting from the valence-band top, the study from r²SCAN's energies, in HSE06's gap of 6.7 eV, has (+2/+1) at 0.55 eV; (+1/0) at 1.64 eV. That puts (+2/+1) 6.13 eV and (+1/0) 5.05 eV below HSE06's conduction-band bottom.", "At a charge of 0, it has 1 P at 2.01 Å and 1 Ga at 2.20 Å, where O had 1 P at 1.53 Å and 1 Ga at 1.83 Å, and lies 0.6 Å off the site. At a charge of +1, with one unpaired electron and 80% of the atoms' spin on one S, it has 1 P at 2.10 Å and 1 Ga at 2.34 Å, where O had 1 P at 1.53 Å and 1 Ga at 1.83 Å, and lies 0.6 Å off the site. At a charge of +2, it has 1 O at 1.73 Å, where O had 1 P at 1.53 Å and 1 Ga at 1.83 Å (of which 1 Ga is now 2.51 Å away and 1 P is now 2.18 Å away), and lies 1.1 Å off the site, and one O atom has moved 0.9 Å towards the defect's site.", "At a charge of +2, DD-RSH-CAM leaves a force of 1.3 eV/Å, net of any in the perfect cell, on an atom, so that state might gain up to some tenths of an eV by relaxing.", "In the study in r²SCAN, the last hole at a charge of +2 is bound hardly more deeply, if at all, than one that traps itself in the perfect crystal, which gains 0.93 eV with its self-interaction avoided. So it may belong or pass to the host, and that charge may not be stable. In our tests on nine oxides of Zn, Cd or main-group metals, DD-RSH-CAM's gap was always wider than the measured one, by 0.7 eV on average. So this gap may be too wide, and levels may lie nearer one edge or both than is given."]}, "run_times": {"this_property": ["Our DFT code, r²SCAN DFPT permittivity and Born charges with their ground state (18 atoms, 50 k-points, further k-points of its own for the field's response): 11 s on 16 vCPUs (AMD EPYC).", "Our DFT code, RPA@r²SCAN dielectric matrix at one q-point with its ground state (18 atoms, 4 k-points, 963 empty bands, 150 eV screening cutoff): 18 s on 16 vCPUs (AMD EPYC).", "Our DFT code, DD-RSH-CAM single point (18 atoms, 36 k-points): 37 s on 16 vCPUs (AMD EPYC).", "Our DFT code, DD-RSH-CAM's screened stand-in single point with band energies (18 atoms, 36 k-points, bands at 1 k-point): 51 s on 16 vCPUs (AMD EPYC).", "Our DFT code, r²SCAN single point (18 atoms, 50 k-points): 16 s on 4 vCPUs (Intel Xeon).", "Our DFT code, HSE06 single point with band energies (18 atoms, 36 k-points, bands at 1 k-point): 44 s on 16 vCPUs (AMD EPYC).", "Our DFT code, r²SCAN single point with band energies (18 atoms, 108 k-points, bands at 4 k-points): 16 s on 4 vCPUs (AMD EPYC).", "Our DFT code, r²SCAN DFPT Γ-point phonons, permittivity and Born charges with their ground state (18 atoms, 50 k-points, further k-points of its own for the field's response): 2.3 min on 4 vCPUs (Intel Xeon Platinum 8259CL).", "pydefect, finite-size charge corrections, 17 runs: 2 to 3 s each on 4 vCPUs (AMD EPYC), summing to 42 s.", "Its runs, timed or not, include those on the perfect crystal, and the semilocal search for the defect's structures."]}}